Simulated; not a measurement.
{"formula": "B4C", "space_group": "Cm", "property": "the elastic constants, and the bulk, shear and Young's moduli", "method": {"name": "small strains, starting from the crystal as relaxed in vdW-DF2", "program": "VASP 6.6.1", "run_in": "vdW-DF2", "as_run": ["VASP strained the relaxed crystal, in vdW-DF2."], "by_quantity": ["elastic constant C₁₁, elastic constant C₁₂, elastic constant C₁₃, elastic constant C₃₃, elastic constant C₄₄, elastic constant C₆₆: vdW-DF2; in the model cell's axes, which needn't be the real crystal's"], "in_general": "The cell is strained slightly along each independent direction, its atoms are relaxed, and the elastic constants are read from the stresses, in the ground state's own method and magnetic order. The moduli are Hill's means for a dense polycrystal at 0 K. They say how a perfect crystal gives at first, and nothing of when it yields or breaks. Our DFT code, VASP or ABINIT gives the forces and stresses, and our own scripts fit the constants to them. Outside our DFT code they also relax the atoms, and they correct VASP's stress for its cutoff.", "caveats": ["Real boron carbide has mostly B₁₁C icosahedra and C–B–C chains, and is rhombohedral because the C takes different places in different icosahedra. In this ordered monoclinic model it always takes the same."]}, "notes": ["VASP strained the relaxed crystal, in vdW-DF2."], "structure": {"cell": {"a": 8.813, "b": 5.645, "c": 5.098, "beta": 118.94}, "sites": [["B", "2a", 0, 0, 0], ["B", "2a", 0.186, 0, 0.6551], ["B", "2a", 0.3842, 0, 0.6306], ["B", "2a", 0.6945, 0, 0.8109], ["B", "4b", 0.0251, 0.1623, 0.3228], ["B", "4b", 0.1329, 0.2562, 0.1199], ["B", "4b", 0.2517, 0.2535, 0.5131], ["B", "4b", 0.3581, 0.1613, 0.3059], ["C", "2a", 0.1967, 0, 0.9928], ["C", "2a", 0.5748, 0, 0.9246], ["C", "2a", 0.8156, 0, 0.7013]], "relaxed_in": "vdW-DF2", "starting_structure": "a calculated one from the Materials Project"}, "values": {"bulk_modulus_in_GPa": 226, "shear_modulus_in_GPa": 206, "Young's_modulus_in_GPa": 474}, "notes_on_the_results": {"notes": ["Elastic constants in GPa (atoms relaxed under strains of about 1%, x along a and y in the plane of a and b): C₁₁ = 498, C₁₂ = 79.3, C₁₃ = 82.8, C₂₂ = 536, C₂₃ = 74.4, C₃₃ = 532, C₄₄ = 214, C₅₅ = 199, C₆₆ = 186, C₁₅ = −29.8, C₂₅ = 31.4, C₃₅ = 34.0, C₄₆ = 27.9.", "A polycrystal, by Hill's mean: bulk modulus 226 GPa, shear modulus 206 GPa, Young's modulus 474 GPa, Poisson's ratio 0.15."]}, "run_times": {"this_calculation": ["The learned potential PET-OMat, finite-difference Hessian to precondition DFT's relaxation, 9 runs (15 atoms): 9 to 15 s each on 4 vCPUs (AMD EPYC), summing to 1.9 min.", "VASP, vdW-DF2 relaxation in a fixed cell for the elastic constants, 9 runs (15 atoms, 150 k-points): from 68 s (3 steps) to 3.2 min (5 steps) on 32 vCPUs, summing to 18 min.", "Together these used 9.8 vCPU-hours."]}}